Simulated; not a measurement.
{"formula": "SrSn4Se5", "space_group": "Immm", "property": "spin–orbit splittings at the band edges", "method": {"name": "r²SCAN with spin–orbit coupling", "program": "dft", "known_error": "In our tests on 11 semiconductors with no atom heavier than tellurium, r²SCAN's split-off energies were typically 5% under the measured ones (in Carrier and Wei, arXiv:cond-mat/0403409), while its gaps are usually too narrow, and its spin splittings have had only one test against measurement (Sakano et al., arXiv:1205.3005)."}, "notes": ["The bands, and so the gap, were made self-consistent with spin–orbit coupling, with no atom moved.", "The crystal has an inversion, which with time reversal keeps every level twofold, so no band's spins are split.", "Coordinates of k are in the reciprocal axes of the conventional cell."], "caution": "The crystal's structure or ground state is in some doubt; see the notes after the results.", "values": {"r²SCAN_gap_without_the_coupling_eV": 0.28, "r²SCAN_gap_with_the_coupling_eV": 0.24, "valence_top_at": "near k = (0, 0.47, 0)", "conduction_bottom_at": "zone-boundary point k = (0.5, 0.5, 0)", "valence_spin_splitting_meV": 0, "valence_spin_splitting_coefficient_α_eV_Å": 0, "conduction_spin_splitting_meV": 0, "conduction_spin_splitting_coefficient_α_eV_Å": 0}, "structure": {"cell": {"a": 4.279, "b": 6.045, "c": 21.45}, "sites": [["Sr", "2a", 0, 0, 0], ["Sn", "4i", 0, 0, 0.202], ["Sn", "4i", 0, 0, 0.3991], ["Se", "2d", 0.5, 0, 0.5], ["Se", "4j", 0.5, 0, 0.1039], ["Se", "4j", 0.5, 0, 0.3014]], "relaxed_in": "r²SCAN+rVV10", "starting_structure": "a calculated one from the Alexandria database"}, "ground_state": {"method": "r²SCAN+rVV10", "program": "dft", "energy_above_hull_meV_per_atom": 53, "magnetic_order": "none"}, "notes_on_the_results": {"notes": ["Without the coupling, neither edge is a threefold level that lies clear of the other bands, so no split-off energy is given.", "The remaining notes are on the crystal's structure and ground state.", "In r²SCAN+rVV10, a gap as narrow as this crystal's is often half the real one, or less."]}, "run_times": {"this_property": ["r²SCAN single point, 2 runs (10 atoms): 6 s (36 k-points) and 12 s (200 k-points) on 4 vCPUs (AMD EPYC).", "r²SCAN single point with band energies (10 atoms, 80 k-points, bands at 89 k-points): 11 s on 16 vCPUs (AMD EPYC).", "r²SCAN single point with band energies, 3 runs (10 atoms, 80 k-points): from 12 s (bands at 20 k-points) to 21 s (bands at 45 k-points) on 4 vCPUs (AMD EPYC), summing to 54 s.", "r²SCAN+SOC single point with band energies (10 atoms, 64 k-points, with a search for the band edges over many further k-points): 27 s on 16 vCPUs (AMD EPYC).", "Together these used 15 vCPU-minutes."]}}